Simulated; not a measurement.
{"formula": "Sr5N2Se2", "space_group": "C2/m", "property": "dielectric response", "method": {"name": "r²SCAN perturbation theory for the field, and r²SCAN+rVV10 finite displacements for the vibrations, at 0 K", "program": "dft", "known_error": "In our tests against measurements, in r²SCAN, electronic permittivities of main-group and closed-shell compounds were typically 4% too high (65 crystals), and static ones under 20 were 4% off (85, mostly measured at room temperature)."}, "notes": ["In our tests on crystals that have gaps under 1.5 eV and no Pb or Bi, the electronic permittivity was up to 40% off.", "The indices and the reflectance, at normal incidence, hold well below the gap and above the vibrations, and the polarisability is by Clausius and Mossotti's relation. A single permittivity is a mean over directions, and the single index and the reflectance follow from the mean electronic permittivity. The principal indices are listed lowest first, and the birefringence is their spread.", "Tensors have x along a and y in the plane of a and b, and a Born tensor is that of the atom at its site's listed position, with a row for each direction of the field. An element's sites are numbered in the structure's order.", "The listed frequencies are harmonic, at Γ and transverse, with each degenerate set given once. Stability away from Γ wasn't calculated."], "caution": "Some of these results are doubtful; see the notes after them.", "structure": {"cell": {"a": 14.124, "b": 5.053, "c": 8.008, "beta": 124.79}, "sites": [["Sr", "2a", 0, 0, 0], ["Sr", "4i", 0.1185, 0, 0.7313], ["Sr", "4i", 0.3494, 0, 0.6105], ["N", "4i", 0.1138, 0, 0.4171], ["Se", "4i", 0.3782, 0, 0.0389]], "relaxed_in": "r²SCAN+rVV10", "starting_structure": "a calculated one from the Alexandria database"}, "values": {"static_permittivity": 16.1, "electronic_permittivity": 5.44, "ionic_permittivity": 10.7, "refractive_index": 2.33, "principal_refractive_indices": [2.313, 2.318, 2.365], "birefringence": 0.052, "reflectance_below_the_gap": 0.16, "electronic_polarisability_Å3_per_formula_unit": 33.4, "static_permittivity_tensor": [[14.8, 0, -0.6], [0, 12.0, 0], [-0.6, 0, 21.5]], "electronic_permittivity_tensor": [[5.41, 0, -0.1], [0, 5.37, 0], [-0.1, 0, 5.53]], "born_charges_e": [{"site": "Sr1", "mean": 2.47, "tensor": [[1.99, 0, -0.5], [0, 2.8, 0], [-0.5, 0, 2.61]]}, {"site": "Sr2", "mean": 2.03, "tensor": [[2.36, 0, 0], [0, 1.62, 0], [-0.03, 0, 2.12]]}, {"site": "Sr3", "mean": 2.18, "tensor": [[2.02, 0, 0.3], [0, 2.37, 0], [0.23, 0, 2.16]]}, {"site": "N", "mean": -3.2, "tensor": [[-3.09, 0, -0.04], [0, -3.12, 0], [-0.01, 0, -3.38]]}, {"site": "Se", "mean": -2.25, "tensor": [[-2.29, 0, -0.02], [0, -2.27, 0], [0.07, 0, -2.2]]}], "infrared_active_frequencies_cm-1": [60, 99, 108, 119, 124, 129, 148, 162, 180, 240, 286, 340], "permittivity_that_each_adds": [2.84, 0.12, 0.39, 1.11, 0.05, 0.12, 1.64, 0.46, 0.12, 1.56, 1.32, 0.93], "other_optical_frequencies_cm-1": [81, 86, 102, 124, 135, 150, 152, 160, 190, 288, 292, 375], "highest_polar_longitudinal_frequency_cm-1": 425}, "ground_state": {"method": "r²SCAN+rVV10", "program": "dft", "energy_above_hull_meV_per_atom": 67, "magnetic_order": "none"}, "notes_on_the_results": {"notes": ["The least direct gap is only 1.17 eV in r²SCAN+rVV10, whose gaps are usually too narrow, so the electronic permittivity and the figures that grow with it may be too large. In our tests r²SCAN's ε∞ was 7% above measurement in GaAs, but 29% in Cu₂O, whose band edge has d states.", "Of the 10.7 that the ions add to the mean permittivity, 2.84 comes from the vibration at 60 cm⁻¹ (kinetic energy 92% Sr), 1.64 from that at 148 cm⁻¹ (60% Se and 38% Sr) and 1.56 from that at 240 cm⁻¹ (88% N). The polar vibrations' mean frequency, weighted by what each adds and taken over inverse squares, is 99 cm⁻¹.", "The lowest optical vibration's kinetic energy is 92% Sr, and the highest one's 96% N.", "The structure's symmetry forbids piezoelectricity.", "The remaining notes are on the crystal's structure and ground state.", "At its size, the gap in r²SCAN+rVV10 is typically 20 to 40% too narrow, by our tests, and can be under half the real one."]}, "run_times": {"this_property": ["r²SCAN+rVV10 finite-difference Γ-point phonons with their ground state (9 atoms, 96 k-points): 1.9 min on 16 vCPUs (Intel Xeon).", "r²SCAN DFPT permittivity and Born charges with their ground state (9 atoms, 96 k-points, further k-points of its own for the field's response): 31 s on 16 vCPUs (AMD EPYC).", "Together these used 38 vCPU-minutes."]}}